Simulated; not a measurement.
{"formula": "C16H20Cl2NiO10", "space_group": "P-1", "property": "Bader charges", "method": {"name": "r²SCAN+rVV10, with Bader's analysis of the density", "program": "our DFT code", "known_error": "In our tests on over 100 crystals, our DFT code's and VASP's mean charges of an element differed by 0.01 e in the median, and by about 0.3 e at most, in perchlorates, where our DFT code's match a calculation with all the electrons."}, "notes": ["Sites are numbered by element in the order of the structure's list, and are given only where an element's atoms differ by 0.05 e or more.", "A Bader charge is not an oxidation state: in a salt it's usually smaller, and in an alloy it also counts how the atoms share the space.", "Our own script averages the atoms' charges, and gives any maximum of the density on a bond between two like atoms of a non-metal or metalloid to those atoms.", "The remaining notes are on the crystal's structure and ground state.", "Without a U, the gap in r²SCAN+rVV10 of a compound with moments on an open d shell can be several times too narrow.", "r²SCAN+rVV10 can choose the wrong magnetic order, or give one to a crystal that really has none."], "caution": "The crystal's structure or ground state is in some doubt; see the notes after the results.", "structure": {"cell": {"a": 4.825, "b": 5.531, "c": 18.029, "alpha": 95.65, "beta": 91.36, "gamma": 94.93}, "sites": [["Ni", "1a", 0, 0, 0], ["H", "2i", 0.1308, 0.5325, 0.4171], ["H", "2i", 0.1682, 0.1963, 0.6671], ["H", "2i", 0.1568, 0.8205, 0.2287], ["H", "2i", 0.1901, 0.7446, 0.0995], ["H", "2i", 0.1731, 0.5808, 0.7489], ["H", "2i", 0.2428, 0.3876, 0.0471], ["H", "2i", 0.4065, 0.9803, 0.1029], ["H", "2i", 0.4122, 0.4552, 0.8084], ["H", "2i", 0.4437, 0.2719, 0.9861], ["H", "2i", 0.4519, 0.5536, 0.3139], ["C", "2i", 0.032, 0.033, 0.672], ["C", "2i", 0.0386, 0.8324, 0.6194], ["C", "2i", 0.1355, 0.3776, 0.3755], ["C", "2i", 0.123, 0.6721, 0.8654], ["C", "2i", 0.1502, 0.9764, 0.27], ["C", "2i", 0.319, 0.3877, 0.3173], ["C", "2i", 0.3054, 0.618, 0.7996], ["C", "2i", 0.3274, 0.1869, 0.2645], ["O", "2i", 0.0955, 0.4672, 0.1315], ["O", "2i", 0.2047, 0.8513, 0.9116], ["O", "2i", 0.2832, 0.8655, 0.0699], ["O", "2i", 0.2531, 0.3109, 0.9956], ["O", "2i", 0.4996, 0.1781, 0.2058], ["Cl", "2i", 0.2674, 0.8487, 0.5469]], "relaxed_in": "r²SCAN+rVV10", "starting_structure": "a measured one from the Crystallography Open Database"}, "values": {"mean_charges_e": {"Ni": 1.38, "H": 0.3, "C": 0.35, "O": -1.24, "Cl": -0.25}, "charges_of_unlike_sites_e": {"H1": 0.09, "H2": 0.06, "H3": 0.08, "H4": 0.65, "H5": 0.07, "H6": 0.63, "H7": 0.64, "H8": 0.07, "H9": 0.63, "H10": 0.05, "C1": 0.01, "C2": 0.05, "C3": 0.01, "C4": 1.76, "C5": -0.02, "C6": -0.01, "C7": 0.46, "C8": 0.51, "O1": -1.29, "O2": -1.26, "O3": -1.24, "O4": -1.23, "O5": -1.17}, "mean_basin_volumes_Å3": {"Ni": 8.8, "H": 4.5, "C": 9.4, "O": 15.0, "Cl": 31.3}}, "ground_state": {"method": "r²SCAN+rVV10", "program": "our DFT code", "energy_above_hull_meV_per_atom": 202, "magnetic_order": "ferromagnetic", "kind_of_order_is_decided_in_this_method": false}, "notes_on_the_results": {"notes": ["The basins leave out 3% of the cell, where the density is under 0.001 electrons per bohr³.", "The remaining notes are on the crystal's structure and ground state.", "Its volume ends 7% smaller than in the measured structure from which it began. The calculation leaves out thermal and zero-point expansion.", "The magnetic order is undecided, since the lowest states are too close to rank with confidence."]}, "run_times": {"this_property": ["Our DFT code, r²SCAN+rVV10 single point with Bader charges (49 atoms, 96 k-points, spin-polarised): 85 s on 16 vCPUs (AMD EPYC)."]}}